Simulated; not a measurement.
{"formula": "Hf4RhIr3", "space_group": "I4/mmm", "property": "plasma frequency and Fermi velocity", "method": {"name": "r²SCAN", "program": "The DFT code and BoltzTraP2 26.3.1", "known_error": "In our tests on 28 metals, its plasma frequencies missed the measured ones by 13% in the median and were mostly too high, most of all in the magnets Fe and FeSn, at 1.7 and 2.6 times the measured."}, "notes": ["BoltzTraP2 interpolated the bands from 338 irreducible k-points. The sums over the Fermi surface are at 300 K, without spin–orbit coupling. The plasma frequency is Drude's, unscreened. All electrons are taken to have one mean free path λ, which isn't calculated. Correlations that make electrons heavier are left out."], "structure": {"cell": {"a": 4.551, "c": 13.527}, "sites": [["Hf", "8g", 0, 0.5, 0.1245], ["Rh", "2a", 0, 0, 0], ["Ir", "2b", 0, 0, 0.5], ["Ir", "4e", 0, 0, 0.2337]], "relaxed_in": "r²SCAN", "starting_structure": "a calculated one from the Alexandria database"}, "values": {"plasma_frequency_eV": 4.88, "rms_fermi_velocity_1e5_m_per_s": 5.09, "resistivity_times_mean_free_path_1e-16_ohm_m2": 11.1, "lowest_plasma_frequency_eV": 3.91, "highest_plasma_frequency_eV": 5.29, "resistivity_times_mean_free_path_along_best_axis_1e-16_ohm_m2": 9.77, "resistivity_times_mean_free_path_along_worst_axis_1e-16_ohm_m2": 15.1}, "ground_state": {"method": "r²SCAN", "program": "dft", "energy_above_hull_meV_per_atom": 88, "magnetic_order": "none"}, "notes_on_the_results": {"notes": ["The plasma frequency is 5.29 eV in the ab plane and 3.91 along c, with a root mean square of 4.88. On their own k-mesh, these sums have 0.62 states per eV and atom at the Fermi level.", "The resistivity times λ is 9.77 × 10⁻¹⁶ Ω m² in the ab plane and 15.1 along c, with a harmonic mean of 11.1."]}, "run_times": {"this_property": ["r²SCAN single point with band energies, 2 runs (8 atoms, 288 k-points): 18 s (bands at 153 k-points) and 27 s (bands at 60 k-points) on 4 vCPUs.", "r²SCAN single point with band energies, 3 runs (8 atoms, 288 k-points): from 10 s (bands at 338 k-points) to 37 s (bands at 320 k-points) on 16 vCPUs, summing to 64 s.", "BoltzTraP2, band interpolation and Boltzmann transport, 3 runs (8 atoms, 6 bands): from 5 s (153 irreducible k-points) to 6 s (60 irreducible k-points) on 4 vCPUs (Intel Xeon), summing to 16 s.", "Together these used 21 vCPU-minutes."]}}